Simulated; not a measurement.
{"title": "Diffusion of Ga through Ti₂N, by Ti vacancies", "series": ["Ga in conducting nitrides, on a metal's site", "Guests in Ti₂N, on the Ti site"], "method": "Plane-wave PAW DFT in our DFT code, in a neutral periodic cell of the ideal crystal, of fixed size, at 0 K, with no zero-point energy or spin–orbit coupling. The learned potential PET-MAD-S 1.6 proposed starting structures, and gives none of the values. r²SCAN relaxed them with quicker settings: a 2×2×2 k-mesh, a smearing of 0.2 eV, coarser grids, larger cores for a host's late metals, and plane waves that fade out around 390 eV. r²SCAN's energies are single points at those structures, on a 6×6×6 mesh (interpolated from a coarser one) with that cutoff at 510 eV and a search for lower electronic and magnetic states, and are extrapolated from a smearing of 0.1 eV to none. PBEsol, RPBE and optB86b-vdW gave single points on the coarse mesh, with spin only where r²SCAN has moments and with those structures stretched to each one's own lattice, and take r²SCAN's correction for the mesh.", "search": "The potential found 15 forms and tried 68 paths between them. r²SCAN then made 16 relaxations, screened the saddles that could matter by single points, and made 11 climbing-image elastic bands, from bent starts. No saddle's vibrations were calculated. The search allows one vacancy, within 5.2 Å of the guest, and at most one host atom on a wrong site, so it leaves out clusters of vacancies. This is diffusion through the perfect lattice, while in a real film grain boundaries are often much faster.", "definitions": "The migration barrier is the highest saddle of the lowest path found on which the guest can travel without end, over the defect's lowest form. The pair has to travel as a whole, so the vacancy must also get round the guest, or leave it and come back. A binding energy is positive where the two attract. The activation energies are the highest saddle over the lone guest on its site, with and without the cost of making the vacancy, and hold at low temperature while few guests are paired. But where a vacancy costs less than the binding energy, most guests on these sites are paired in equilibrium, so the one with equilibrium vacancies counts from the pair, and equals the migration barrier. Clusters aren't allowed for. A guest that prefers another sort of site has to pay that difference too. A removed host atom goes to a reservoir at either of two limits. Each is where the host meets that pure element (hexagonal close-packed Ti; N₂ gas) or, if that comes first, where the other element's vacancies cost nothing. Each method has its own limits, which are named as in r²SCAN. These are outer bounds, which ignore antisites, the host's other compounds and any that the guest would form. A relaxation volume is by how much the defect would swell the crystal at a fixed shape (which the bulk modulus also assumes), and directions are on the conventional cell's three axes.", "known_errors": "Against measurements, the main method's activation energies with equilibrium vacancies, taken at a pure element's chemical potential or midway between the two and not at these records' narrower limits, were 51% off on average (2.25 eV, and at worst 101% too high, for Mo in MoSi₂) for 10 cases in TiC, ZrC, NbC, NiAl, MoSi₂, TiSi₂, CoSi₂ and TiN, and 9 were too high. That misses our mark for the values. The other functionals erred alike. The cell's size and the search's limits explain a part. The rest, which wasn't tested, is probably that real samples are off stoichiometry, and diffuse by clusters of defects or along boundaries. So diffusion in a real film may be many decades faster. The barrier wasn't checked apart from the other terms. In tests, a final mesh 1.6 times as dense moved 9 barriers by 0.01 eV on average (0.4% of their size, and 0.03 eV at most), and 21 vacancies' formation energies by 0.03 eV on average (1.4% of their size, and 0.13 eV at most). Cells of twice the size moved 14 barriers by 0.09 eV on average (3.0% of their size, and 0.39 eV at most), and 12 vacancies' formation energies by 0.07 eV on average (2.3% of their size, and 0.29 eV at most). VASP in our DFT code's place moved 7 barriers by 0.01 eV on average (0.3% of their size, and 0.02 eV at most), and 4 vacancies' formation energies by 0.01 eV on average (0.3% of their size, and 0.02 eV at most). The search can miss a lower path or form. Of 53 routes that a test searched again, twice as hard and with other potentials, 4 ended with a saddle or a resting form over 0.1 eV lower, and 2 with one that much higher, by up to 23% of the barrier. Binding energies are less sure in proportion. The denser mesh moved 7 of them by 0.03 eV on average (9% of their size, and 0.06 eV at most), and the larger cells moved 10 by 0.04 eV (10%, and 0.14 eV at most).", "doubts": ["Some of these results are doubtful; see the notes after them."], "host": {"name": "Ti₂N", "structure": "anti-rutile", "space_group": "P4_2/mnm (136)", "r²SCAN lattice constants, Å": [4.935, 4.935, 3.023], "r²SCAN bulk modulus, GPa": 217, "supercell": "96 sites, at least 11.57 Å from their images", "formation energy, eV per atom": {"r²SCAN": -1.47, "PBEsol": -1.47, "RPBE": -1.18, "optB86b-vdW": -1.45}, "r²SCAN chemical potentials, in eV from the pure elements'": {"Ti-rich": {"Ti": 0.0, "N": -4.4}, "N-rich": {"Ti": -2.2, "N": 0.0}}}, "values": {"migration barrier, eV": {"r²SCAN": 2.39, "PBEsol": 2.31, "RPBE": 2.18, "optB86b-vdW": 2.27}, "vacancy's formation energy, eV": {"against pure Ti": {"r²SCAN": 3.86, "PBEsol": 4.1, "RPBE": 3.46, "optB86b-vdW": 3.94}, "Ti-rich": {"r²SCAN": 3.86, "PBEsol": 4.1, "RPBE": 3.46, "optB86b-vdW": 3.94}, "N-rich": {"r²SCAN": 1.66, "PBEsol": 1.89, "RPBE": 1.69, "optB86b-vdW": 1.76}}, "activation energy with equilibrium vacancies, eV": {"Ti-rich": {"r²SCAN": 5.76, "PBEsol": 5.99, "RPBE": 5.22, "optB86b-vdW": 5.74}, "N-rich": {"r²SCAN": 3.56, "PBEsol": 3.78, "RPBE": 3.45, "optB86b-vdW": 3.56}}, "binding energy of the lowest pair, eV": {"r²SCAN": 0.49, "PBEsol": 0.42, "RPBE": 0.43, "optB86b-vdW": 0.48}, "activation energy at a fixed concentration of vacancies, eV": {"r²SCAN": 1.9, "PBEsol": 1.89, "RPBE": 1.76, "optB86b-vdW": 1.8}, "r²SCAN binding energy of a pair 4.66 Å apart, partly with the quicker settings, eV": 0.02, "the path's highest hop that moves the guest": {"in which": "an atom of Ti moves 2.92 Å and the guest moves 1.63 Å", "its top over the lowest pair, eV": {"r²SCAN": 2.39, "PBEsol": 2.31, "RPBE": 2.18, "optB86b-vdW": 2.27}}, "directions": "That barrier is for travel along [0 0 1] or any equivalent. A vacancy that goes further than 5.2 Å from the guest wasn't tried, and might open more directions at that barrier.", "migration barrier in all three dimensions (an upper bound), eV": {"r²SCAN": 2.5, "PBEsol": 2.42, "RPBE": 2.32, "optB86b-vdW": 2.38}, "agreement": "r²SCAN, PBEsol, RPBE and optB86b-vdW put the migration barrier from 2.18 to 2.39 eV, a spread of 9% of r²SCAN's value."}, "rates": {"about": "Each is log₁₀ of a rate in s⁻¹, as ν exp(−E/kT) with that functional's energy. ν is 4.3 THz, the frequency in a sine-shaped well of the limiting hop's r²SCAN height, length and mass. That leaves out the entropy and the number of equivalent hops, which can add two or more decades, and an error of 0.1 eV is 0.75 decades at 400 °C.", "one pair's passages over the highest saddle": {"100 °C": {"r²SCAN": -19.7, "PBEsol": -18.6, "RPBE": -16.9, "optB86b-vdW": -18.1}, "400 °C": {"r²SCAN": -5.3, "PBEsol": -4.7, "RPBE": -3.7, "optB86b-vdW": -4.4}, "800 °C": {"r²SCAN": 1.4, "PBEsol": 1.8, "RPBE": 2.4, "optB86b-vdW": 2.0}}}, "the lowest form, in r²SCAN": {"form": "The guest is on a site of Ti, 0.15 Å from its centre. Empty or shared sites: N (2.0 Å from the guest), Ti (2.8 Å from the guest). An atom of N (3.8 Å from the guest) lies off the sites, 1.9 Å from an atom of Ti.", "guest's nearest atoms' distances, Å": {"N": [2.16, 2.26]}, "guest's moment, μB": 0.0, "relaxation volume, Å³": -1.1, "atoms around the guest (x y z from it, Å)": "N -1.47 -1.57 -0.10; N 1.10 0.99 -1.71; Ti -0.43 2.38 1.44; Ti 2.37 -0.69 1.43; Ti -0.36 2.36 -1.62; Ti -2.48 -0.57 1.39; Ti -0.42 -2.53 1.38; Ti 2.38 -0.55 -1.65; Ti -0.01 -0.07 2.97; Ti -2.47 -0.57 -1.61; Ti -0.41 -2.51 -1.61; Ti -0.02 -0.07 -3.19; Ti -2.90 1.91 -0.11"}, "the highest saddle, in r²SCAN": {"on a hop in which": "an atom of Ti moves 2.92 Å and the guest moves 1.63 Å", "guest's nearest atoms' distances, Å": {"N": [2.08, 2.21, 2.5]}, "guest's moment, μB": 0.0, "relaxation volume, Å³": -0.6, "atoms around the guest (x y z from it, Å)": "N -1.51 -1.42 -0.10; N 1.18 1.22 1.42; N 1.22 1.46 -1.62; Ti -0.43 -2.34 1.43; Ti 1.40 -0.32 -2.38; Ti -2.40 -0.32 1.42; Ti -2.27 -0.25 -1.64; Ti -0.41 -2.34 -1.61; Ti 0.08 0.13 2.90; Ti 2.54 -0.31 1.42; Ti -0.38 2.58 1.42; Ti -0.41 2.57 -1.61; Ti 2.14 2.19 -0.09; Ti 2.06 -2.72 -0.12"}, "path": {"about": "Energies here are r²SCAN's with the quicker settings, over form A, which is the lowest with the final ones. These hops can be repeated without end, and each round advances the guest by 3.02 Å along [0 0 1] on average.", "forms": {"A": {"energy, eV": 0.0, "form": "The guest is on a site of Ti, 0.15 Å from its centre. Empty or shared sites: N (2.0 Å from the guest), Ti (2.8 Å from the guest). An atom of N (3.8 Å from the guest) lies off the sites, 1.9 Å from an atom of Ti."}, "B": {"energy, eV": 0.04, "form": "The guest lies off the sites, 1.5 Å from the nearest. Empty sites: Ti (1.5 Å from the guest), Ti (1.6 Å from the guest)."}, "C": {"energy, eV": 2.01, "form": "The guest lies off the sites, 0.75 Å from the nearest. Empty or shared sites: Ti (0.7 Å from the guest), Ti (3.6 Å from the guest), Ti (3.6 Å from the guest). An atom of Ti (2.6 Å from the guest) lies off the sites, 1.99 Å from an atom of N."}, "D": {"energy, eV": 0.27, "form": "The guest is on a site of Ti, 0.1 Å from its centre. Empty site: Ti (3.1 Å from the guest)."}}, "hops": [{"from": "B", "to": "C", "in which": "the guest moves 2.23 Å and an atom of Ti moves 1.66 Å", "top, eV": 2.16}, {"from": "C", "to": "B", "in which": "the guest moves 2.23 Å and an atom of Ti moves 1.66 Å", "top, eV": 2.16}, {"from": "B", "to": "D", "in which": "an atom of Ti moves 2.92 Å and the guest moves 1.63 Å", "top, eV": 2.36}, {"from": "D", "to": "D", "in which": "the guest moves 3.16 Å", "top, eV": 1.2}, {"from": "D", "to": "B", "in which": "an atom of Ti moves 2.92 Å and the guest moves 1.63 Å", "top, eV": 2.36}]}, "notes_on_the_results": {"doubts": ["The host's atoms are arranged otherwise in the lowest pair than round the lone vacancy. The other methods take r²SCAN's choice for each, which may itself make their binding energies differ."]}, "run_times": ["r²SCAN relaxation of the perfect supercell, in our DFT code (96 atoms): 59 s on 16 vCPUs (AMD EPYC).", "r²SCAN single points at the full cutoff, on the fine mesh with a search for lower electronic states, and on the coarse mesh, in our DFT code, 2 runs (95 to 96 atoms): 547 to 1,086 s each on 16 vCPUs (AMD EPYC, Intel Xeon).", "single points in PBEsol, RPBE, optB86b-vdW, in our DFT code, 2 runs (95 to 96 atoms): 85 to 91 s each on 8 vCPUs (AMD EPYC).", "relaxations of a reference crystal or molecule in each functional, in our DFT code, 8 runs (2 to 8 atoms): 7 to 79 s each on 8 vCPUs (AMD EPYC).", "a search for forms and paths with the learned potential PET-MAD-S 1.6, which only proposes structures (95 atoms): 892 s on 8 vCPUs (AMD EPYC).", "a stretch of the search for the lowest path, which is many r²SCAN relaxations and elastic bands, in our DFT code (95 atoms): 222 s on one H100.", "r²SCAN single points at the full cutoff, on the fine mesh with a search for lower electronic states, and on the coarse mesh, in our DFT code, 7 runs (95 to 96 atoms): 30 to 47 s each on one H100.", "single points in PBEsol, RPBE, optB86b-vdW, in our DFT code, 2 runs (95 to 96 atoms): 14 to 67 s each on one H100.", "a search for single sites' forms with the learned potential PET-MAD-S 1.6, which only proposes structures, 2 runs (95 to 96 atoms): 61 to 418 s each on 4 vCPUs (AMD EPYC, Intel Xeon).", "r²SCAN relaxations of one site, in our DFT code, 2 runs (95 to 96 atoms): 56 to 261 s each on 8 vCPUs (AMD EPYC)."]}